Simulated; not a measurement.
{"formula": "SiSeS", "space_group": "P2_1/c", "property": "Seebeck coefficient against doping and temperature", "of": {"carriers": "holes"}, "method": {"name": "Boltzmann equation at a constant relaxation time, on HSE06's bands with spin–orbit coupling, as our own script fitted them to its levels and r²SCAN's", "program": "The DFT code and BoltzTraP2 26.3.1", "known_error": "In our only tests with gaps over 1 eV in r²SCAN, on three oxides and TiCoSb, whose gaps reach 2.2 eV, it fell short of all 14 measured coefficients, typically by a third."}, "notes": ["BoltzTraP2 interpolated the bands from 467 k-points that symmetry leaves distinct, and misses further points near the edges by about 2 meV.", "Each mass is that of one parabolic band with as many holes and the same conductivity or Seebeck coefficient.", "The values without an axis are for grains of all orientations side by side. In so low a symmetry the axes are the conductivity's principal ones, which are found anew at each doping and temperature.", "While one sign of carrier conducts, the coefficient depends on how the relaxation time changes with energy, and not on its length. The second set of values has scattering in proportion to the density of states, which in doped crystals missed measurements by more, nearly always falling short, and sometimes had the wrong sign.", "Doping only moves the Fermi level in the static crystal's bands, which is crude at 10²¹ per cm³. Phonon drag and polarons are left out, and whether the crystal can be so doped or so heated isn't calculated.", "The remaining notes are on the crystal's structure and ground state.", "The gap in r²SCAN+rVV10 is typically 20 to 30% too narrow, by our tests."], "caution": "Some of these results are doubtful; see the notes after them.", "values": {"net_doping_per_cm3": [1e+18, 1e+19, 1e+20, 1e+21], "seebeck_coefficient_microvolt_per_K": {"300 K": [744, 546, 348, 155], "600 K": [799, 600, 402, 203], "900 K": [826, 628, 429, 230]}, "seebeck_coefficient_with_scattering_by_density_of_states_microvolt_per_K": {"300 K": [703, 505, 309, 131], "600 K": [790, 591, 394, 201], "900 K": [835, 637, 439, 244]}, "seebeck_coefficient_by_axis_microvolt_per_K": {"best conducting": {"300 K": [740, 542, 344, 150], "600 K": [800, 602, 404, 208], "900 K": [833, 635, 436, 238]}, "second": {"300 K": [747, 548, 351, 161], "600 K": [800, 602, 403, 204], "900 K": [827, 629, 430, 231]}, "third": {"300 K": [745, 547, 349, 155], "600 K": [795, 597, 398, 197], "900 K": [815, 617, 418, 218]}}, "conductivity_over_relaxation_time_1e18_per_ohm_m_s": {"300 K": [0.0096, 0.096, 0.95, 8.4], "600 K": [0.0068, 0.068, 0.67, 6.3], "900 K": [0.0054, 0.054, 0.54, 5.1]}, "conductivity_over_relaxation_time_by_axis_1e18_per_ohm_m_s": {"best conducting": {"300 K": [0.011, 0.11, 1.0, 9.2], "600 K": [0.0073, 0.073, 0.73, 6.8], "900 K": [0.006, 0.06, 0.59, 5.7]}, "second": {"300 K": [0.0099, 0.099, 0.97, 8.7], "600 K": [0.0071, 0.071, 0.71, 6.6], "900 K": [0.0057, 0.057, 0.57, 5.3]}, "third": {"300 K": [0.0084, 0.084, 0.83, 7.3], "600 K": [0.0059, 0.059, 0.59, 5.4], "900 K": [0.0046, 0.046, 0.45, 4.2]}}, "fermi_level_below_the_valence_band_top_eV": {"300 K": [-0.17, -0.11, -0.05, 0.02], "600 K": [-0.39, -0.27, -0.15, -0.02], "900 K": [-0.62, -0.44, -0.26, -0.08]}, "conductivity_mass_in_electron_masses": {"300 K": [2.9, 2.9, 3.0, 3.3], "600 K": [4.1, 4.1, 4.2, 4.5], "900 K": [5.2, 5.2, 5.2, 5.6]}, "seebeck_mass_in_electron_masses": {"300 K": [7.0, 7.0, 6.9, 6.4], "600 K": [5.3, 5.3, 5.3, 4.9], "900 K": [4.4, 4.4, 4.4, 4.1]}, "highest_power_factor_over_relaxation_time_1e10_W_per_m_K2_s": {"300 K": 21, "600 K": 26, "900 K": 27}, "doping_at_that_power_factor_per_cm3": {"300 K": 7e+20, "600 K": 1e+21, "900 K": 1e+21}, "seebeck_coefficient_at_that_power_factor_microvolt_per_K": {"300 K": 180, "600 K": 203, "900 K": 230}, "gap_of_these_bands_eV": 3.68}, "structure": {"cell": {"a": 6.657, "b": 7.685, "c": 6.173, "beta": 108.12}, "sites": [["Si", "4e", 0.1267, 0.1316, 0.1242], ["Se", "4e", 0.2684, 0.129, 0.5122], ["S", "4e", 0.2099, 0.6148, 0.5143]], "relaxed_in": "r²SCAN+rVV10", "starting_structure": "a calculated one, made by putting other elements into a structure from the Materials Project or the Crystallography Open Database and relaxing it with the learned potential PET-OMat"}, "ground_state": {"method": "r²SCAN+rVV10", "program": "dft", "energy_above_hull_meV_per_atom": 5, "magnetic_order": "none"}, "notes_on_the_results": {"notes": ["The bands are r²SCAN's, corrected by a fit to HSE06's own levels at 39 k-points. Near the edges the fit misses a point that is left out of it by about 3 meV, on average.", "The bands have a gap of 3.68 eV, against a gap of 3.10 eV in r²SCAN with spin–orbit coupling.", "Within 0.3 eV of their top, the valence bands have maxima at a point near k = (0.15, 0.33, −0.27) (4 valleys), at a point near k = (0.3, 0.33, −0.58) (4 valleys), at a point near k = (0.2, 0.5, −0.35) (2 valleys, 0.04 eV lower) and at the zone-boundary point k = (0.5, 0, −0.5) (one valley, shared by 2 bands, 0.23 eV lower). Here k is in the reciprocal axes of the conventional cell. Valleys with a barrier of under 15 meV between them count as one.", "The highest power factor is sought among the dopings of 10¹⁷ to 10²¹ per cm³ that give the coefficient the carriers' own sign, and leave the Fermi level within 0.5 eV of the gap. At 600 and 900 K it is still rising at one of those limits."]}, "run_times": {"this_property": ["r²SCAN single point, 2 runs (12 atoms): 4 s (36 k-points) and 11 s (144 k-points) on 4 vCPUs (AMD EPYC).", "r²SCAN single point with band energies (12 atoms, 36 k-points, bands at 99 k-points): 10 s on 16 vCPUs (Intel Xeon).", "r²SCAN single point with band energies, 2 runs (12 atoms, 36 k-points): 9 s (bands at 15 k-points) and 15 s (bands at 47 k-points) on 4 vCPUs.", "r²SCAN+SOC single point with band energies, 8 runs (12 atoms, 36 k-points): from 6 s (bands at 3 k-points) to 44 s (bands at 121 k-points) on 16 vCPUs (AMD EPYC), summing to 3.7 min.", "Gaussian-process model of a hybrid's correction to the bands, 3 runs: 3 s each on 4 vCPUs (AMD EPYC), summing to 9 s.", "HSE06+SOC single point with band energies, 2 runs (12 atoms, 20 k-points, light settings): 67 s (bands at 12 k-points) and 2.1 min (bands at 18 k-points) on 16 vCPUs (AMD EPYC).", "BoltzTraP2, band interpolation and Boltzmann transport (12 atoms, 12 bands, 467 irreducible k-points): 6 s on 4 vCPUs (AMD EPYC).", "BoltzTraP2, band interpolation and search for valleys (12 atoms, 12 bands, 467 irreducible k-points): 4 s on 4 vCPUs (AMD EPYC).", "Together these used 1.9 vCPU-hours."]}}